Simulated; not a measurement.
{"formula": "HgCd2S3", "space_group": "Cmc2_1", "property": "Seebeck coefficient against doping and temperature", "of": {"carriers": "electrons"}, "method": {"name": "Boltzmann equation at a constant relaxation time, on r²SCAN's bands with spin–orbit coupling and without rVV10", "program": "The DFT code and BoltzTraP2 26.3.1", "known_error": "In our only tests with gaps over 1 eV in r²SCAN, on three oxides and TiCoSb, whose gaps reach 2.2 eV, it fell short of all 14 measured coefficients, typically by a third."}, "notes": ["BoltzTraP2 interpolated the bands from 125 k-points that symmetry leaves distinct, and misses further points near the edges by about 1 meV.", "Each mass is that of one parabolic band with as many electrons and the same conductivity or Seebeck coefficient.", "The values without an axis are for grains of all orientations side by side.", "While one sign of carrier conducts, the coefficient depends on how the relaxation time changes with energy, and not on its length. The second set of values has scattering in proportion to the density of states, which in doped crystals missed measurements by more, nearly always falling short, and sometimes had the wrong sign.", "The highest power factor is sought among the dopings of 10¹⁷ to 10²¹ per cm³ that give the coefficient the carriers' own sign, and leave the Fermi level within 0.5 eV of the gap.", "Doping only moves the Fermi level in the static crystal's bands, which is crude at 10²¹ per cm³. Phonon drag and polarons are left out, and whether the crystal can be so doped or so heated isn't calculated.", "The remaining notes are on the crystal's structure and ground state.", "Without spin–orbit coupling, a narrow gap in r²SCAN+rVV10 of a compound of Sb, Te, Hg or Tl can be too wide as well as too narrow."], "caution": "Some of these results are doubtful; see the notes after them.", "structure": {"cell": {"a": 12.447, "b": 7.189, "c": 6.767}, "sites": [["Hg", "4a", 0, 0.1678, 0], ["Cd", "8b", 0.1669, 0.3331, 0.4997], ["S", "4a", 0, 0.1683, 0.6216], ["S", "8b", 0.1679, 0.3351, 0.125]], "relaxed_in": "r²SCAN+rVV10", "starting_structure": "a calculated one from the Alexandria database"}, "values": {"net_doping_per_cm3": [1e+18, 1e+19, 1e+20, 1e+21], "seebeck_coefficient_microvolt_per_K": {"300 K": [-228, -81, -23, null], "600 K": [-320, -145, -47, null], "900 K": [-378, -194, -70, null]}, "seebeck_coefficient_with_scattering_by_density_of_states_microvolt_per_K": {"300 K": [-177, -44, -5, null], "600 K": [-261, -92, -11, null], "900 K": [-313, -131, -19, null]}, "seebeck_coefficient_by_axis_microvolt_per_K": {"a": {"300 K": [-228, -80, -23, null], "600 K": [-320, -145, -47, null], "900 K": [-377, -194, -70, null]}, "b": {"300 K": [-228, -80, -23, null], "600 K": [-320, -145, -47, null], "900 K": [-377, -194, -70, null]}, "c": {"300 K": [-229, -81, -24, null], "600 K": [-321, -146, -47, null], "900 K": [-378, -195, -71, null]}}, "conductivity_over_relaxation_time_1e18_per_ohm_m_s": {"300 K": [0.21, 1.9, 12, null], "600 K": [0.19, 1.8, 12, null], "900 K": [0.17, 1.6, 12, null]}, "conductivity_over_relaxation_time_by_axis_1e18_per_ohm_m_s": {"a": {"300 K": [0.21, 1.8, 12, null], "600 K": [0.19, 1.7, 12, null], "900 K": [0.17, 1.6, 11, null]}, "b": {"300 K": [0.21, 1.8, 12, null], "600 K": [0.19, 1.7, 12, null], "900 K": [0.17, 1.6, 11, null]}, "c": {"300 K": [0.22, 2.0, 13, null], "600 K": [0.2, 1.9, 13, null], "900 K": [0.18, 1.7, 13, null]}}, "undoped_seebeck_coefficient_microvolt_per_K": {"600 K": -667, "900 K": -430}, "undoped_seebeck_coefficient_with_scattering_by_density_of_states_microvolt_per_K": {"600 K": -835, "900 K": -545}, "undoped_seebeck_coefficient_by_axis_microvolt_per_K": {"a": {"600 K": -652, "900 K": -423}, "b": {"600 K": -651, "900 K": -421}, "c": {"600 K": -696, "900 K": -445}}, "undoped_conductivity_over_relaxation_time_1e18_per_ohm_m_s": {"600 K": 0.00025, "900 K": 0.013}, "undoped_conductivity_over_relaxation_time_by_axis_1e18_per_ohm_m_s": {"a": {"600 K": 0.00024, "900 K": 0.012}, "b": {"600 K": 0.00025, "900 K": 0.012}, "c": {"600 K": 0.00026, "900 K": 0.013}}, "undoped_carriers_of_each_sign_per_cm3": {"600 K": 1200000000000000.0, "900 K": 6.3e+16}, "fermi_level_above_the_conduction_band_bottom_eV": {"300 K": [0.01, 0.12, 0.46, null], "600 K": [-0.06, 0.1, 0.45, null], "900 K": [-0.14, 0.06, 0.43, null]}, "conductivity_mass_in_electron_masses": {"300 K": [0.13, 0.15, 0.23, null], "600 K": [0.15, 0.16, 0.23, null], "900 K": [0.16, 0.17, 0.24, null]}, "seebeck_mass_in_electron_masses": {"300 K": [0.12, 0.13, 0.17, null], "600 K": [0.13, 0.14, 0.17, null], "900 K": [0.14, 0.14, 0.17, null]}, "highest_power_factor_over_relaxation_time_1e10_W_per_m_K2_s": {"300 K": 1.4, "600 K": 3.7, "900 K": 6.7}, "doping_at_that_power_factor_per_cm3": {"300 K": 4e+18, "600 K": 1e+19, "900 K": 3e+19}, "seebeck_coefficient_at_that_power_factor_microvolt_per_K": {"300 K": -134, "600 K": -133, "900 K": -134}, "gap_of_these_bands_eV": 1.03}, "ground_state": {"method": "r²SCAN+rVV10", "program": "dft", "energy_above_hull_meV_per_atom": 17, "magnetic_order": "none"}, "notes_on_the_results": {"notes": ["The bands have a gap of 1.03 eV, against a gap of 1.04 eV without spin–orbit coupling.", "Within 0.3 eV of their bottom, the conduction bands have minima at Γ (one valley).", "The undoped values hang on the gap, and the coefficient above all on the assumption that electrons and holes have the same relaxation time. At 600 and 900 K they hold only for a perfect crystal, since a real one's defects can outnumber so few carriers. At 600 K the coefficient can be tens of μV/K off, since the sums count no state over 18 kT from the Fermi level. At 300 K the gap is too wide for the sums to give them.", "A null Seebeck coefficient at one doping is where the Fermi level would lie over 0.5 eV beyond the gap, which wasn't calculated."]}, "run_times": {"this_property": ["r²SCAN single point, 2 runs (12 atoms): 9 s (36 k-points) and 24 s (128 k-points) on 4 vCPUs (AMD EPYC).", "r²SCAN single point with band energies, 2 runs (12 atoms, 36 k-points): 11 s (bands at 4 k-points) and 29 s (bands at 55 k-points) on 4 vCPUs (AMD EPYC).", "r²SCAN+SOC single point with band energies, 4 runs (12 atoms, 36 k-points): from 17 s (bands at 25 k-points) to 33 s (bands at 32 k-points) on 16 vCPUs (AMD EPYC), summing to 1.8 min.", "BoltzTraP2, band interpolation and Boltzmann transport (12 atoms, 14 bands, 125 irreducible k-points): 6 s on 4 vCPUs (AMD EPYC).", "BoltzTraP2, band interpolation and search for valleys (12 atoms, 14 bands, 125 irreducible k-points): 5 s on 4 vCPUs (AMD EPYC).", "Together these used 34 vCPU-minutes."]}}